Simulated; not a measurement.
{"formula": "SrRuSn2", "space_group": "P2_1/m", "property": "optical response and colour of a metal", "method": {"name": "r²SCAN", "program": "dft", "known_error": "In our tests on 21 metals, its reflectance near 633 nm missed the measured one by 4 percentage points in the median, but by 19 to 28 in copper, TiN and AuAl₂, and in an earlier test by 38 in VN."}, "notes": ["The spectrum is that of independent particles, without local fields or spin–orbit coupling. The free electrons' damping isn't calculated, but taken as 0.1 eV. The transitions between bands are smeared by 0.1 eV, and their lifetimes, which would smooth peaks and dips, are left out.", "A reflectance is a flat surface's at normal incidence, and the colour is that of its mirror reflection in daylight. They and ε are means over polarisations. The film is free-standing and has that mean ε, and the sunlight is AM1.5G. The sphere is far smaller than the wavelength, and a value for a range is a mean over photon energy.", "The lowest plasmon is taken as the first energy at which ε₁ rises through zero with an ε₂ under 2, or under 5 if that zero is sharp. The strongest peak of energy loss can lie far higher. Over 8 eV ε₁ often grazes zero, so the plasmon can be many eV wide, and another zero could have counted. Its energy hasn't been tested against measurement."], "structure": {"cell": {"a": 4.988, "b": 4.77, "c": 9.051, "beta": 105.22}, "sites": [["Sr", "2e", 0.0845, 0.25, 0.2072], ["Ru", "2e", 0.2286, 0.25, 0.6043], ["Sn", "2e", 0.4502, 0.25, 0.8962], ["Sn", "2e", 0.6905, 0.25, 0.4977]], "relaxed_in": "r²SCAN", "starting_structure": "a calculated one from the Alexandria database"}, "values": {"unscreened_plasma_energy_of_free_electrons_eV": 2.98, "least_unscreened_plasma_energy_over_polarisations_eV": 2.61, "polarisation_of_plasmon_and_onset": "in the direction in which the crystal conducts best", "lowest_plasmon_eV": 13.56, "interband_onset_eV": null, "reflectance_percent": {"450 nm": 41, "550 nm": 49, "633 nm": 48, "650 nm": 49}, "permittivity_at_633_nm": {"ε1": 1.5, "ε2": 16}, "interband_ε2": {"0.5 eV": 43, "0.75 eV": 28, "1 eV": 21, "1.25 eV": 20, "1.5 eV": 18, "2 eV": 16, "3 eV": 8.8, "5 eV": 6.5}, "colour_CIELAB": {"L*": 75, "a*": -3, "b*": 7, "C*": 8}, "sunlight_absorbed_by_an_opaque_piece_percent": 50, "daylight_through_a_10_nm_film_percent": 30, "width_of_hyperbolic_range_eV": 0.0, "absorption_of_a_small_sphere_in_water_um2_per_um3": {"400 to 700 nm": 20, "700 to 1350 nm": 7.0}, "mean_interband_ε2_from_800_to_2500_nm": 24}, "ground_state": {"method": "r²SCAN", "program": "dft", "energy_above_hull_meV_per_atom": 50, "magnetic_order": "none"}, "notes_on_the_results": {"notes": ["The free electrons' plasma energy is 2.98 eV (3.3 along b, 3.0 at 35° from c and 2.6 at 50° from a). The plasmon is given for light polarised in the direction in which the crystal conducts best. That polarisation's ε₁ first rises through zero at 0.90 eV, but with an ε₂ of 23 that is too damped to count as a plasmon. The lowest zero that is sharp, or has little loss, is the plasmon at 13.56 eV.", "For light polarised in the direction in which the crystal conducts best, the ε₂ of the transitions between bands is already over 1 at 0.3 eV, the lowest energy that is looked at, so no onset is given. A clear window, in which it stays under 1 just above the plasmon, is looked for only where the plasmon lies under 5 eV.", "At 633 nm, by axis, ε is −4.3 + 16i at 28° from c, 3.0 + 10i at 12° from a and 5.7 + 21i along b. Depending on the polarisation, the reflectance runs from 38 to 56%, a contrast of 18 points.", "The absorption of a small sphere of it in water has no strong, clear peak between 0.5 and 5 eV, but rises to 66 μm² per μm³ by 5 eV. The sphere's plasmon needs ε₁ near −3.5 and a small ε₂.", "From 1.74 eV to 5.99 eV, ε₁ is negative for one polarisation and positive for another, and that is the widest of several such stretches. But to count as hyperbolic it has to be larger in size than ε₂ in both, and no such range is 0.05 eV wide. Within that stretch it comes nearest at 2.45 eV, where ε is −4.2 + 14i along b and 2.9 + 9.3i at 4° from a."]}, "run_times": {"this_property": ["r²SCAN single point with independent-particle optics (8 atoms, 280 k-points, 140-point k-mesh for the optics, 134 bands, k·p interpolation between the k-points): 1.8 min on 4 vCPUs (AMD EPYC)."]}}